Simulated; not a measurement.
{"series": "Crystals in Fm-3m with 1 Li, 2 Pd and 1 X in the primitive cell: Hall coefficients", "what_changes": "the element X, and at times its site or the structure's type", "about": "These values are gathered from the members' own records, and the series may have further members that aren't given here. A pair of members is compared in the methods that have both. The methods disagree on it if two put it in opposite orders, each by more than any stated margin, and it's otherwise too close to tell if one is within that margin. Signs are counted likewise. A percentage is null where the mean size is within the margin. Agreement between methods doesn't show that they're right.", "quantities": [{"quantity": "the mean weak-field Hall coefficient at 295 K, for equal mean free paths, in 1e-10 m³/C", "methods_and_checks": ["Plane-wave PAW DFT, on perfect crystals at zero pressure, some of which may really be disordered, or stable only at another pressure or temperature. The main method is r²SCAN. Every method takes the main one's 0 K lattice. The transport is semiclassical, and the scattering isn't calculated: all states are assumed to have equal paths. The mean is a third of the Hall tensor's trace, and is negative for electrons. Our Hall coefficients missed their lab check, which was fixed beforehand for equal paths. In 15 nonmagnetic compounds at room temperature, two of them silicides and none an aluminide, the main method's differed from the measured ones by a median 59%, with one sign wrong, and 5 of 14 elements' signs were wrong too. For equal times the compounds' differed by 57%, with no sign wrong. With the phonons' own scattering they differed by 39%, with no sign wrong, in the 14 that gave a value. Most of the measurements are of films or were read off figures, and three doubtful ones were left out. Other studies of three of our worst misses, which we looked for only afterwards, differ from those used by up to tenfold and lie nearer to ours, so these figures may overstate our errors up to twofold."], "members": [{"member": "LiPd2Ge (Fm-3m)", "note": "In HSE06 the program warned of a possible lower state, with a gap or unpaired spins, though true metals can get that warning too. None was searched for. Its lattice has imaginary harmonic phonons at 295 K in PBEsol, of up to 0.83i meV. Whether the real crystal keeps this structure wasn't calculated. In r²SCAN its bands' parts of the mean Hall coefficient for equal paths nearly cancel, so unequal scattering could change even its sign.", "r²SCAN": 0.012, "PBEsol": -0.001, "LAK": 0.035, "HSE06": 0.029, "r²SCAN with spin–orbit coupling": 0.01}, {"member": "LiPd2Sn (Fm-3m)", "note": "Its lattice has imaginary harmonic phonons at 295 K in PBEsol, of up to 0.58i meV. Whether the real crystal keeps this structure wasn't calculated. In PBEsol the program warned that its phonons hadn't converged with their meshes. In r²SCAN its bands' parts of the mean Hall coefficient for equal paths nearly cancel, so unequal scattering could change even its sign.", "r²SCAN": 0.056, "PBEsol": 0.051, "LAK": 0.075, "HSE06": 0.061, "r²SCAN with spin–orbit coupling": 0.055}], "agreement": {"margin": 0.05, "all methods": {"on_each_member's_sign": {"agree": 1, "disagree": 0, "too_close_to_tell": 1}, "on_each_pair's_order": {"agree": 0, "disagree": 0, "too_close_to_tell": 1}}, "PBEsol against r²SCAN": {"on_each_member's_sign": {"agree": 1, "disagree": 0, "too_close_to_tell": 1}, "on_each_pair's_order": {"agree": 0, "disagree": 0, "too_close_to_tell": 1}, "mean_difference": -0.009, "mean_absolute_difference_as_percent_of_the_mean_size": null, "mean_absolute_difference_in_changes_between_members_as_percent_of_their_mean_size": null}, "LAK against r²SCAN": {"on_each_member's_sign": {"agree": 1, "disagree": 0, "too_close_to_tell": 1}, "on_each_pair's_order": {"agree": 0, "disagree": 0, "too_close_to_tell": 1}, "mean_difference": 0.021, "mean_absolute_difference_as_percent_of_the_mean_size": null, "mean_absolute_difference_in_changes_between_members_as_percent_of_their_mean_size": null}, "HSE06 against r²SCAN": {"on_each_member's_sign": {"agree": 1, "disagree": 0, "too_close_to_tell": 1}, "on_each_pair's_order": {"agree": 0, "disagree": 0, "too_close_to_tell": 1}, "mean_difference": 0.011, "mean_absolute_difference_as_percent_of_the_mean_size": null, "mean_absolute_difference_in_changes_between_members_as_percent_of_their_mean_size": null}, "r²SCAN with spin–orbit coupling against r²SCAN": {"on_each_member's_sign": {"agree": 1, "disagree": 0, "too_close_to_tell": 1}, "on_each_pair's_order": {"agree": 0, "disagree": 0, "too_close_to_tell": 1}, "mean_difference": -0.0015, "mean_absolute_difference_as_percent_of_the_mean_size": null, "mean_absolute_difference_in_changes_between_members_as_percent_of_their_mean_size": null}}}, {"quantity": "the mean weak-field Hall coefficient at 295 K, for equal relaxation times, in 1e-10 m³/C", "methods_and_checks": ["Plane-wave PAW DFT, on perfect crystals at zero pressure, some of which may really be disordered, or stable only at another pressure or temperature. The main method is r²SCAN. Every method takes the main one's 0 K lattice. The transport is semiclassical, and the scattering isn't calculated: all states are assumed to have equal times. The mean is a third of the Hall tensor's trace, and is negative for electrons. Our Hall coefficients missed their lab check, which was fixed beforehand for equal paths. In 15 nonmagnetic compounds at room temperature, two of them silicides and none an aluminide, the main method's differed from the measured ones by a median 59%, with one sign wrong, and 5 of 14 elements' signs were wrong too. For equal times the compounds' differed by 57%, with no sign wrong. With the phonons' own scattering they differed by 39%, with no sign wrong, in the 14 that gave a value. Most of the measurements are of films or were read off figures, and three doubtful ones were left out. Other studies of three of our worst misses, which we looked for only afterwards, differ from those used by up to tenfold and lie nearer to ours, so these figures may overstate our errors up to twofold."], "members": [{"member": "LiPd2Ge (Fm-3m)", "note": "In HSE06 the program warned of a possible lower state, with a gap or unpaired spins, though true metals can get that warning too. None was searched for. Its lattice has imaginary harmonic phonons at 295 K in PBEsol, of up to 0.83i meV. Whether the real crystal keeps this structure wasn't calculated. In r²SCAN its bands' parts of the mean Hall coefficient for equal paths nearly cancel, so unequal scattering could change even its sign.", "r²SCAN": 0.313, "PBEsol": 0.308, "LAK": 0.349, "HSE06": 0.309, "r²SCAN with spin–orbit coupling": 0.331}, {"member": "LiPd2Sn (Fm-3m)", "note": "Its lattice has imaginary harmonic phonons at 295 K in PBEsol, of up to 0.58i meV. Whether the real crystal keeps this structure wasn't calculated. In PBEsol the program warned that its phonons hadn't converged with their meshes. In r²SCAN its bands' parts of the mean Hall coefficient for equal paths nearly cancel, so unequal scattering could change even its sign.", "r²SCAN": 0.232, "PBEsol": 0.248, "LAK": 0.261, "HSE06": 0.22, "r²SCAN with spin–orbit coupling": 0.24}], "agreement": {"margin": 0.05, "all methods": {"on_each_member's_sign": {"agree": 2, "disagree": 0}, "on_each_pair's_order": {"agree": 1, "disagree": 0}}, "PBEsol against r²SCAN": {"on_each_member's_sign": {"agree": 2, "disagree": 0}, "on_each_pair's_order": {"agree": 1, "disagree": 0}, "mean_difference": 0.0055, "mean_absolute_difference_as_percent_of_the_mean_size": 3.9, "mean_absolute_difference_in_changes_between_members_as_percent_of_their_mean_size": 25.9}, "LAK against r²SCAN": {"on_each_member's_sign": {"agree": 2, "disagree": 0}, "on_each_pair's_order": {"agree": 1, "disagree": 0}, "mean_difference": 0.0325, "mean_absolute_difference_as_percent_of_the_mean_size": 11.9, "mean_absolute_difference_in_changes_between_members_as_percent_of_their_mean_size": 8.6}, "HSE06 against r²SCAN": {"on_each_member's_sign": {"agree": 2, "disagree": 0}, "on_each_pair's_order": {"agree": 1, "disagree": 0}, "mean_difference": -0.008, "mean_absolute_difference_as_percent_of_the_mean_size": 2.9, "mean_absolute_difference_in_changes_between_members_as_percent_of_their_mean_size": 9.9}, "r²SCAN with spin–orbit coupling against r²SCAN": {"on_each_member's_sign": {"agree": 2, "disagree": 0}, "on_each_pair's_order": {"agree": 1, "disagree": 0}, "mean_difference": 0.013, "mean_absolute_difference_as_percent_of_the_mean_size": 4.8, "mean_absolute_difference_in_changes_between_members_as_percent_of_their_mean_size": 12.3}}}, {"quantity": "the mean weak-field Hall coefficient at 295 K, for the phonons' own scattering, in 1e-10 m³/C", "methods_and_checks": ["Plane-wave PAW DFT, on perfect crystals at zero pressure, some of which may really be disordered, or stable only at another pressure or temperature. The main method is r²SCAN. The linearised Boltzmann equation was solved at 295 K, at each functional's own 0 K lattice and without spin–orbit coupling, with harmonic phonons and their couplings from density-functional perturbation theory. It leaves out thermal expansion, anharmonicity, defects and all other scattering. The mean is a third of the Hall tensor's trace, and is negative for electrons. Our Hall coefficients missed their lab check, which was fixed beforehand for equal paths. In 15 nonmagnetic compounds at room temperature, two of them silicides and none an aluminide, the main method's differed from the measured ones by a median 59%, with one sign wrong, and 5 of 14 elements' signs were wrong too. For equal times the compounds' differed by 57%, with no sign wrong. With the phonons' own scattering they differed by 39%, with no sign wrong, in the 14 that gave a value. Most of the measurements are of films or were read off figures, and three doubtful ones were left out. Other studies of three of our worst misses, which we looked for only afterwards, differ from those used by up to tenfold and lie nearer to ours, so these figures may overstate our errors up to twofold."], "members": [{"member": "LiPd2Ge (Fm-3m)", "note": "In HSE06 the program warned of a possible lower state, with a gap or unpaired spins, though true metals can get that warning too. None was searched for. Its lattice has imaginary harmonic phonons at 295 K in PBEsol, of up to 0.83i meV. Whether the real crystal keeps this structure wasn't calculated. There's no value in PBEsol.", "r²SCAN": 0.725, "RPBE": 0.484}, {"member": "LiPd2Sn (Fm-3m)", "note": "Its lattice has imaginary harmonic phonons at 295 K in PBEsol, of up to 0.58i meV. Whether the real crystal keeps this structure wasn't calculated. In PBEsol the program warned that its phonons hadn't converged with their meshes. In r²SCAN the program warned that its phonons hadn't converged with their meshes. There's no value in PBEsol.", "r²SCAN": 0.559, "RPBE": 0.383}], "agreement": {"margin": 0.05, "RPBE against r²SCAN": {"on_each_member's_sign": {"agree": 2, "disagree": 0}, "on_each_pair's_order": {"agree": 1, "disagree": 0}, "mean_difference": -0.209, "mean_absolute_difference_as_percent_of_the_mean_size": 32.5, "mean_absolute_difference_in_changes_between_members_as_percent_of_their_mean_size": 39.2}}}, {"quantity": "the transverse magnetoresistance at 295 K, in 10 T and for a path of 10 nm, in %", "methods_and_checks": ["Plane-wave PAW DFT, on perfect crystals at zero pressure, some of which may really be disordered, or stable only at another pressure or temperature. The main method is r²SCAN. Every method takes the main one's 0 K lattice. The transport is semiclassical, and the scattering isn't calculated: all states are assumed to have equal paths. It's a mean over three axes at right angles, and has no lab check."], "members": [{"member": "LiPd2Ge (Fm-3m)", "note": "In HSE06 the program warned of a possible lower state, with a gap or unpaired spins, though true metals can get that warning too. None was searched for. Its lattice has imaginary harmonic phonons at 295 K in PBEsol, of up to 0.83i meV. Whether the real crystal keeps this structure wasn't calculated.", "r²SCAN": 0.52, "PBEsol": 0.52, "LAK": 0.5, "HSE06": 0.51, "r²SCAN with spin–orbit coupling": 0.49}, {"member": "LiPd2Sn (Fm-3m)", "note": "Its lattice has imaginary harmonic phonons at 295 K in PBEsol, of up to 0.58i meV. Whether the real crystal keeps this structure wasn't calculated. In PBEsol the program warned that its phonons hadn't converged with their meshes.", "r²SCAN": 0.79, "PBEsol": 0.77, "LAK": 0.76, "HSE06": 0.73, "r²SCAN with spin–orbit coupling": 0.75}], "agreement": {"margin": 0.01, "all methods": {"on_each_member's_sign": {"agree": 2, "disagree": 0}, "on_each_pair's_order": {"agree": 1, "disagree": 0}}, "PBEsol against r²SCAN": {"on_each_member's_sign": {"agree": 2, "disagree": 0}, "on_each_pair's_order": {"agree": 1, "disagree": 0}, "mean_difference": -0.01, "mean_absolute_difference_as_percent_of_the_mean_size": 1.5, "mean_absolute_difference_in_changes_between_members_as_percent_of_their_mean_size": 7.4}, "LAK against r²SCAN": {"on_each_member's_sign": {"agree": 2, "disagree": 0}, "on_each_pair's_order": {"agree": 1, "disagree": 0}, "mean_difference": -0.025, "mean_absolute_difference_as_percent_of_the_mean_size": 3.8, "mean_absolute_difference_in_changes_between_members_as_percent_of_their_mean_size": 3.7}, "HSE06 against r²SCAN": {"on_each_member's_sign": {"agree": 2, "disagree": 0}, "on_each_pair's_order": {"agree": 1, "disagree": 0}, "mean_difference": -0.035, "mean_absolute_difference_as_percent_of_the_mean_size": 5.3, "mean_absolute_difference_in_changes_between_members_as_percent_of_their_mean_size": 18.5}, "r²SCAN with spin–orbit coupling against r²SCAN": {"on_each_member's_sign": {"agree": 2, "disagree": 0}, "on_each_pair's_order": {"agree": 1, "disagree": 0}, "mean_difference": -0.035, "mean_absolute_difference_as_percent_of_the_mean_size": 5.3, "mean_absolute_difference_in_changes_between_members_as_percent_of_their_mean_size": 3.7}}}]}